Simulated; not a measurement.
{"formula": "CaIrF6", "space_group": "R-3", "property": "orbital make-up of the electronic states", "method": {"name": "r²SCAN, with Löwdin's projections of the states", "program": "our DFT code", "known_error": "In our tests on 61 crystals, our DFT code and VASP agreed within 0.05 eV on a centre and 1 point on a share nine times in ten, but another choice of orbitals often changes a share by 10 to 60% of itself, and typically moves a centre by 0.1 eV, or by 0.3 for an early metal's d and 0.7 for a metal's p."}, "notes": ["Our DFT code projects the states on free atoms' orbitals, made orthogonal by Löwdin's method, and our own script averages over energy, so counts and shares are approximate.", "A shell's centre is the mean energy of the middle 80% of its filled states, over all its element's atoms, and its marks are the means around their 10% and 90% points. Its count includes its share of the bonds, so a formally empty shell has one too.", "What a shell has below the lowest energy that is counted, as in the 2s bands of N, O and F, is left out, so its count can be short.", "Energies are from the valence-band top, and states are counted down to −12 eV. A shell may have gaps between its marks, so its centre is a mean and needn't be a level. Weight in a distant band can pull a mark far out, and the centre too.", "The shares of the highest filled and the lowest empty state are means over any states that are degenerate with them. Those within 0.3 eV can differ, since a flatter band nearby can outweigh that state.", "The rest of the states lies in shells that aren't named, such as most elements' outer s, or in no orbital, as between the atoms. Most metals' empty p shells aren't projected on, so their neighbours' counts and shares take in part of that weight.", "The empty d shell of Ca is projected on for the shares, and not for the counts.", "The d shell of Ca is wide enough to take in part of the neighbours' states, so its weight in the filled states can be too high.", "These states are calculated without spin–orbit coupling, which would split Ir 5d.", "The remaining notes are on the crystal's structure and ground state.", "With spin–orbit coupling a gap in r²SCAN is usually too narrow, so it needn't be nearer the real one than the gap without.", "The magnetic orders were compared without spin–orbit coupling, which is strong on Ir, and can change which is lowest.", "r²SCAN can choose the wrong magnetic order, or give one to a crystal that really has none."], "caution": "The crystal's structure or ground state is in some doubt; see the notes after the results.", "values": {"filled_shells": {"Ir 5d": {"electrons_per_atom": 6.4, "centre_eV": -3.28, "lower_mark_eV": -7.2, "upper_mark_eV": -0.1}, "F 2p": {"electrons_per_atom": 5.6, "centre_eV": -4.59, "lower_mark_eV": -6.7, "upper_mark_eV": -3.0}}, "shares_within_0.3_eV_of_the_valence_band_top_percent": {"Ir 5d": 68, "F 2p": 30, "Ca 3d": 1, "the rest": 1}, "shares_within_0.3_eV_of_the_conduction_band_bottom_percent": {"Ir 5d": 72, "F 2p": 26, "Ca 3d": 1, "the rest": 1}, "shares_of_the_highest_filled_state_percent": {"Ir 5d": 67, "F 2p": 32, "the rest": 1}, "shares_of_the_lowest_empty_state_percent": {"Ir 5d": 74, "F 2p": 22, "Ca 3d": 2, "the rest": 1}, "other_spins_edge_below_the_valence_band_top_eV": 0.3, "other_spins_edge_above_the_conduction_band_bottom_eV": 2.72, "top_and_bottom_have_opposite_spins": false}, "structure": {"cell": {"a": 5.291, "c": 14.807}, "sites": [["Ca", "3a", 0, 0, 0], ["Ir", "3b", 0, 0, 0.5], ["F", "18f", -0.042, 0.3238, 0.9107]], "relaxed_in": "r²SCAN", "starting_structure": "a calculated one from the Open Quantum Materials Database"}, "ground_state": {"method": "r²SCAN", "program": "our DFT code", "energy_above_hull_meV_per_atom": 0, "magnetic_order": "ferromagnetic", "kind_of_order_is_decided_in_this_method": false}, "notes_on_the_results": {"notes": ["The remaining notes are on the crystal's structure and ground state.", "The magnetic order is undecided, since the lowest states are too close to rank with confidence.", "The gap depends on the order: in r²SCAN and on the same k-points, another state, with opposed spins and no net moment, has a gap that is 0.09 eV wider.", "Without a U, the gap in r²SCAN of a compound with moments on an open d shell can be several times too narrow.", "Spin–orbit coupling takes the ground state's largest spin moment from 0.52 to 0.33 μB."]}, "run_times": {"this_property": ["Our DFT code, r²SCAN single point with density of states, 2 runs (8 atoms, 7×7×7 k-mesh, 13×13×13 k-mesh for the density of states, spin-polarised): 24 to 29 s each on 16 vCPUs (AMD EPYC).", "Of these, the runs added for the analysis of the shells (methods run: r²SCAN) used 7.7 vCPU-minutes.", "Of these, the runs added for the analysis of the band edges (methods run: r²SCAN) used 6.4 vCPU-minutes.", "A calculation may also rest on runs that weren't added for it."]}}